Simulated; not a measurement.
{"material": "amorphous Ga₃₉Al₃₁Zn₃₀ oxide", "family": "amorphous oxide semiconductors", "design": {"base": "Zn", "second": "Ga", "second_percent": 39, "third": "Al", "third_percent": 31, "fourth": null, "fourth_percent": 0}, "nominal_atomic_percent": {"Al": 13.19, "Ga": 16.6, "O": 57.45, "Zn": 12.77}, "method": "One cell of this glass, which learned potentials quenched from the melt and DFT then relaxed. One cell's values scatter about the glass's. Springs kept the hot anions from pairing. So fast a quench leaves more disorder than a real glass has, and the composition may really crystallise or unmix. VASP then calculated the cells in r²SCAN+rVV10 at one k-point, without spin. A cell counts as relaxed if no force is over 0.15 eV/Å. A learned potential proposes how the ions follow a strain or a field, and directions in which it slides are pinned. That can leave one cell's modulus a fifth too high. The moduli are Voigt's averages, an upper bound. Neighbours are counted within 1.32 times the cation's usual distance to its three nearest anions, and their means are over the cations. The mean bond length averages each kind of bond's median. The formation energy is from the elements' crystals and molecules, whose runs had their own cutoff and k-meshes, with no correction. The electrons' responses are plain r²SCAN's. The spectrum is of independent electrons on a finer mesh, with the empty bands raised by HSE06's shift. Tauc's line is fitted where α is 30,000 to 200,000 per cm, and no gap is given where it ends well below the cells' lowest transitions. The index is at 633 nm, from ε∞ in a finite field, with that spectrum's dispersion.", "check_against_measurements": {"summary": "Against measurements on dense films and bulk glasses of oxides and oxynitrides, this method's mean error, and its root-mean-square error in a change, were: density 1% low and 5% (45 cases); Young's modulus 18% low and 21% (29 cases); index 1% high and 3% (34 cases); dielectric constant κ 3% low and 37% (76 cases); Tauc gap 13% low and 23% (31 cases, and 1 with no value). Over amorphous materials of all sorts, they were 1% high and 2% for 50 bond lengths, and 1% high and 13% for 53 coordination numbers. No formation energy or thermal conductivity was compared.", "properties": {"density": {"bar": "met", "least_change_taken_as_resolved": "12%"}, "Young's modulus": {"bar": "missed, with an error in a change of 21% (23% among films), against a bar of 11% and 64% for predicting no change", "least_change_taken_as_resolved": "26%"}, "refractive index": {"bar": "missed, with an error in a change of 4.1% among films, against a bar of 3.5% and 19% for predicting no change", "least_change_taken_as_resolved": "7%"}, "dielectric constant κ": {"bar": "missed, with an error in a change of 37% (45% among films), against a bar of 15% and 90% for predicting no change", "least_change_taken_as_resolved": "57%"}, "mean bond length": {"bar": "missed, with an error in a change of 2.7% among films, against a bar of 2% and 22% for predicting no change", "least_change_taken_as_resolved": "4%"}, "mean coordination number": {"bar": "missed, with an error in a change of 13% (15% among films), against a bar of 10% and 69% for predicting no change", "least_change_taken_as_resolved": "17%"}}}, "atoms_in_the_cell": {"Al": 14, "Ga": 16, "O": 58, "Zn": 13}, "density_g_per_cm3": 4.663, "youngs_modulus_gpa": 128.326, "mean_coordination": 4.465, "mean_bond_length_angstrom": 1.89, "formation_energy_ev_per_atom": -2.315, "bulk_modulus_gpa": 118.223, "shear_modulus_gpa": 48.642, "failures": [], "structure_from_the_learned_potential": {"cubic_cell_side_angstrom": 10.572, "positions_angstrom": {"Al": [[7.728, 4.097, 2.328], [4.814, 7.23, 0.811], [6.286, 1.509, 2.99], [7.131, 6.963, 6.799], [10.284, 2.094, 2.426], [5.492, 4.2, 9.34], [8.517, 9.613, 5.804], [7.186, 6.152, 10.241], [9.737, 0.176, 8.625], [0.185, 7.979, 4.182], [10.175, 4.946, 3.488], [0.523, 3.324, 8.052], [8.103, 3.188, 8.352], [2.726, 9.44, 4.389]], "Ga": [[9.751, 8.323, 0.161], [3.274, 0.957, 6.404], [0.873, 8.961, 7.228], [4.31, 3.406, 4.204], [9.425, 1.971, 5.719], [4.784, 10.529, 0.826], [2.863, 1.516, 2.18], [5.626, 5.931, 3.838], [4.905, 7.721, 8.653], [8.216, 6.864, 2.564], [5.242, 9.179, 6.314], [9.729, 6.171, 8.417], [2.151, 0.943, 9.451], [6.515, 1.817, 6.196], [8.701, 9.975, 2.741], [2.884, 4.062, 9.124]], "O": [[9.416, 0.728, 1.731], [8.32, 4.958, 3.799], [7.261, 2.428, 1.843], [3.964, 5.206, 4.693], [8.919, 9.689, 9.783], [5.108, 0.487, 6.244], [5.938, 4.359, 2.905], [5.889, 2.375, 4.53], [9.932, 6.74, 3.322], [6.338, 5.82, 5.709], [8.023, 0.73, 5.734], [6.538, 6.81, 8.447], [1.727, 4.501, 7.506], [8.925, 6.85, 9.89], [3.037, 2.418, 5.292], [4.751, 1.04, 2.307], [1.513, 2.662, 9.351], [4.308, 3.185, 10.197], [4.405, 9.024, 4.62], [3.467, 1.115, 8.205], [4.358, 4.683, 8.089], [2.187, 10.008, 6.035], [6.27, 0.403, 10.441], [9.501, 9.292, 4.328], [8.806, 6.443, 6.836], [7.092, 8.625, 6.13], [8.885, 1.695, 9.092], [8.159, 3.157, 6.466], [8.751, 8.468, 1.717], [9.68, 4.281, 8.438], [0.908, 10.321, 8.761], [0.017, 4.614, 5.255], [3.712, 7.61, 9.992], [6.688, 7.389, 3.417], [5.604, 9.455, 8.332], [1.241, 2.211, 1.606], [6.443, 7.777, 0.27], [2.101, 5.147, 10.414], [1.31, 4.976, 2.992], [9.615, 3.706, 2.194], [3.443, 3.262, 2.585], [2.978, 0.387, 0.437], [10.406, 1.962, 4.191], [0.734, 7.687, 5.821], [4.29, 7.626, 6.923], [4.286, 6.375, 2.298], [0.949, 8.256, 0.569], [5.409, 5.558, 0.015], [2.304, 0.02, 3.122], [7.811, 5.575, 1.304], [6.991, 10.455, 3.187], [9.686, 9.744, 7.111], [0.713, 7.291, 8.338], [4.389, 8.904, 1.603], [1.847, 8.118, 3.526], [6.378, 2.356, 7.985], [0.23, 2.021, 6.917], [7.251, 4.366, 9.377]], "Zn": [[8.376, 4.904, 5.675], [1.039, 5.898, 6.403], [8.034, 1.344, 0.359], [1.27, 3.121, 5.15], [2.659, 6.238, 3.266], [5.337, 0.87, 8.689], [7.037, 9.226, 9.741], [5.647, 8.995, 3.165], [1.86, 6.999, 9.947], [1.569, 4.098, 1.317], [2.216, 9.225, 1.628], [4.629, 4.303, 1.372], [4.457, 5.688, 6.513]]}}, "structure_relaxed_by_dft": {"cubic_cell_side_angstrom": 10.522, "positions_angstrom": {"Al": [[7.681, 4.078, 2.304], [4.782, 7.192, 0.811], [6.29, 1.491, 2.997], [7.087, 6.971, 6.755], [10.239, 2.07, 2.44], [5.481, 4.153, 9.224], [8.487, 9.573, 5.766], [7.131, 6.151, 10.159], [9.76, 0.329, 8.436], [0.2, 7.9, 4.163], [10.069, 4.896, 3.53], [0.487, 3.221, 8.067], [8.062, 3.21, 8.342], [2.716, 9.366, 4.378]], "Ga": [[9.721, 8.378, 0.073], [3.239, 1.001, 6.334], [0.887, 8.877, 7.199], [4.369, 3.413, 4.129], [9.439, 1.999, 5.721], [4.786, 10.454, 0.841], [2.868, 1.482, 2.18], [5.598, 5.937, 3.8], [4.853, 7.717, 8.632], [8.204, 6.842, 2.48], [5.195, 9.179, 6.313], [9.658, 6.138, 8.373], [2.138, 0.893, 9.41], [6.505, 1.834, 6.197], [8.683, 9.907, 2.729], [2.86, 3.988, 9.079]], "O": [[9.4, 0.712, 1.732], [8.238, 4.936, 3.784], [7.25, 2.407, 1.845], [3.928, 5.197, 4.667], [8.907, 9.75, 9.651], [5.079, 0.536, 6.195], [5.888, 4.338, 2.88], [5.928, 2.39, 4.51], [9.93, 6.667, 3.253], [6.284, 5.826, 5.675], [8.015, 0.743, 5.714], [6.492, 6.826, 8.392], [1.711, 4.334, 7.457], [8.86, 6.871, 9.822], [3.043, 2.441, 5.186], [4.751, 1.022, 2.335], [1.461, 2.61, 9.395], [4.323, 3.124, 10.115], [4.392, 8.96, 4.611], [3.416, 1.2, 8.139], [4.303, 4.706, 8.051], [2.183, 9.958, 6.006], [6.247, 0.417, 10.4], [9.477, 9.205, 4.304], [8.75, 6.433, 6.784], [7.04, 8.618, 6.085], [8.767, 1.736, 9.104], [8.111, 3.143, 6.465], [8.72, 8.446, 1.649], [9.641, 4.259, 8.399], [0.93, 10.191, 8.731], [10.453, 4.517, 5.3], [3.66, 7.607, 9.974], [6.693, 7.369, 3.376], [5.539, 9.464, 8.298], [1.24, 2.181, 1.634], [6.395, 7.772, 0.249], [2.119, 5.089, 10.414], [1.328, 4.787, 3.178], [9.581, 3.689, 2.212], [3.431, 3.257, 2.53], [2.986, 0.37, 0.445], [10.435, 1.963, 4.207], [0.777, 7.583, 5.783], [4.201, 7.625, 6.908], [4.249, 6.332, 2.289], [0.939, 8.202, 0.573], [5.358, 5.542, 10.506], [2.29, 10.516, 3.123], [7.766, 5.533, 1.258], [6.987, 10.4, 3.202], [9.656, 9.634, 7.057], [0.74, 7.174, 8.282], [4.369, 8.844, 1.626], [1.856, 8.039, 3.5], [6.285, 2.458, 7.983], [10.51, 1.75, 7.203], [7.226, 4.431, 9.301]], "Zn": [[8.256, 4.883, 5.663], [1.015, 5.799, 6.433], [8.021, 1.318, 0.349], [1.423, 3.325, 4.71], [2.642, 6.183, 3.311], [5.268, 0.951, 8.704], [7.045, 9.214, 9.65], [5.637, 8.966, 3.168], [1.845, 6.926, 9.92], [1.575, 4.056, 1.359], [2.222, 9.158, 1.608], [4.609, 4.272, 1.308], [4.393, 5.704, 6.479]]}}, "run_times": ["melt and quench on the learned potential PET-MAD-S 1.6 (with VASP's single points, to correct its pressure), 6 runs (99 to 101 atoms): 2,404 to 3,872 s each on 16 vCPUs (AMD EPYC, Intel Xeon).", "r²SCAN+rVV10 relaxation in VASP, 6 runs (99 to 101 atoms): 708 to 3,380 s each on 16 vCPUs (AMD EPYC).", "r²SCAN response to a field in VASP, 4 runs (101 atoms): 1,036 to 2,082 s each on 16 vCPUs (AMD EPYC, Intel Xeon).", "r²SCAN+rVV10 force constants in VASP, 4 runs (101 atoms): 1,312 to 2,398 s each on 16 vCPUs (AMD EPYC, Intel Xeon).", "r²SCAN+rVV10 elastic constants in VASP, 6 runs (99 to 101 atoms): 1,374 to 2,716 s each on 16 vCPUs (AMD EPYC, Intel Xeon).", "HSE06 levels in VASP, 4 runs (101 atoms): 216 to 400 s each on 16 vCPUs (AMD EPYC, Intel Xeon).", "r²SCAN optical spectrum in VASP, 4 runs (101 atoms): 1,554 to 2,169 s each on 16 vCPUs (AMD EPYC, Intel Xeon)."]}